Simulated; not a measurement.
{"formula": "Ba2RuF8", "space_group": "C2/m", "property": "magnetic ordering temperature, exchange couplings and magnons", "method": {"name": "r²SCAN fit to collinear orders' energies, with a classical Monte Carlo", "program": "The DFT code and UppASD 6.0.2", "known_error": "On insulators in our tests, it came within a quarter of the measured ordering temperature for 8 of 17, and was mostly too high."}, "notes": ["These values belong to the calculated collinear order, which may well not be the real one, and another order would have others.", "The couplings are from the energies of collinear orders, with the relaxed crystal held. 10 runs were made, in cells of up to 22 atoms. The k-meshes have 48 to 54 points.", "They are fitted to E = −Σ J e·e over pairs of unit vectors, so a positive J favours parallel spins. There are 5 couplings, out to 9.4 Å, which take in those of longer bonds. The fit has no separate term for one bond within that reach. They have as many terms as there are energies, so nothing tests the fit.", "The Curie–Weiss temperature is much rougher than an ordering temperature, and can have the wrong sign where couplings compete.", "A coupling's neighbours are the number of such pairs that an atom of its first site has, on average.", "With the same couplings, quantum spins S would have mean-field and Curie–Weiss temperatures (S + 1)/S times as large as these classical ones.", "The remaining notes are on the crystal's structure and ground state.", "r²SCAN can choose the wrong magnetic order, or give one to a crystal that really has none."], "caution": "Some of these results are doubtful; see the notes after them.", "structure": {"cell": {"a": 10.683, "b": 7.989, "c": 4.94, "beta": 110.08}, "sites": [["Ba", "4i", 0.3356, 0, 0.6385], ["Ru", "2a", 0, 0, 0], ["F", "4i", 0.1071, 0, 0.7702], ["F", "4i", 0.4097, 0, 0.1922], ["F", "8j", 0.1191, 0.1691, 0.2455]], "relaxed_in": "r²SCAN", "starting_structure": "a calculated one from the Alexandria database"}, "values": {"neel_temperature_K": null, "mean_field_temperature_K": 2.1, "curie_weiss_temperature_K": -2.7, "model_keeps_the_order": true, "magnon_bandwidth_meV": 0.62, "fastest_magnon_speed_km_per_s": 0.43, "mean_spins_with_what_they_induce_μB": {"Ru": 2.0}, "chief_couplings": [{"pair": "Ru–Ru", "distance_Å": 4.94, "neighbours": 2, "spins": "opposed", "J_meV": -0.26}, {"pair": "Ru–Ru", "distance_Å": 6.67, "neighbours": 4, "spins": "opposed", "J_meV": -0.02}, {"pair": "Ru–Ru", "distance_Å": 7.12, "neighbours": 4, "spins": "parallel", "J_meV": -0.01}, {"pair": "Ru–Ru", "distance_Å": 7.99, "neighbours": 2, "spins": "parallel", "J_meV": -0.01}, {"pair": "Ru–Ru", "distance_Å": 9.39, "neighbours": 4, "spins": "opposed", "J_meV": 0.0}]}, "ground_state": {"method": "r²SCAN", "program": "dft", "energy_above_hull_meV_per_atom": 36, "magnetic_order": "antiferromagnetic", "kind_of_order_is_decided_in_this_method": false}, "notes_on_the_results": {"notes": ["All of one atom's couplings add up to: Ru +0.56 meV. In such a sum each counts as positive where it favours this order. In the model, parallel spins lie 0.62 meV per spin above this order, with the structure held.", "Cooled in UppASD, the model ends in a spiral or canted state, under 0.01 meV per spin below this order. That gain is only 0.1% of the cooled state's energy. In that state the Ru–Ru pairs at 6.67 Å that are opposed in this order have a mean cosine of −0.86, and the Ru–Ru pairs at 7.12 Å that are parallel in this order have a mean cosine of +0.86. That is so near to this order that it counts as the same.", "In a classical Monte Carlo (UppASD) it orders at 0.51 K, against 2.1 K in mean field. In one direction the order has next to no stiffness, so the Monte Carlo's figure depends much on the shape of the sample that was simulated, and isn't given as a value.", "The magnons are from linear spin-wave theory without anisotropy. The long waves' speed in the slowest direction couldn't be settled.", "The remaining notes are on the crystal's structure and ground state.", "The magnetic order is undecided, since the lowest states are too close to rank with confidence.", "The gap depends on the order: in r²SCAN and on the same k-points, another state, with a net moment of 2.0 μB per formula unit, has a gap that is 0.07 eV narrower.", "Without a U, the gap in r²SCAN of a compound with moments on an open d shell can be several times too narrow.", "The ground state leaves out spin–orbit coupling, which is strong on Ru, and can change or remove the moments, and with them the order and any gap."]}, "run_times": {"this_property": ["r²SCAN single point, 10 runs (22 atoms, spin-polarised): from 10 s to 25 s (both of those: 48 k-points) on 16 vCPUs (AMD EPYC), summing to 2.5 min.", "UppASD, classical Heisenberg Monte Carlo temperature scan with the model's ground state and spin waves (2 spins and 16 couplings per cell, supercells of some thousands of spins): 46 s on 16 vCPUs (AMD EPYC).", "Together these used 53 vCPU-minutes."]}}